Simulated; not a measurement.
{"material": "amorphous SiO₂/largely crystalline HfO₂ with an oxide layer of 75% Y and 25% Ti", "family": "dipole layers between amorphous silica and largely crystalline hafnia", "design": {"dopant": "Ti", "codopant": "Y", "share": 75}, "added_cations_1e14_per_cm2": {"Ti": 1.81, "Y": 5.44}, "method": "Learned potentials made this structure. NEP89 quenched the two films, and PET-MAD relaxed them, and then, with every mass set to 25 u, melted the middle of the stack at 5000 K, held it at 3200 K for 4.5 ps, cooled it to 1400 K in 9 ps and then to 100 K, and relaxed it. r²SCAN at 500 eV (PAW, Γ point, dipole correction) then relaxed it for up to 12 steps, towards 0.12 eV/Å. Atoms tagged 0 stayed where the potentials put them, and those tagged 2 moved as one body. The undoped stacks' and crystalline oxides' values were calculated beforehand in the DFT code, with the same PAW files. A threshold shift is the vacuum step of a blank, which is the same stack with a layer of HfO₂, less this stack's.", "check_against_measurements": "This method missed its check: for six elements, differences between mean shifts were 0.32 V off, where 0.25 was allowed and predicting no change gives 0.44. That supports a large change's direction, and not its size. The other quantities are unchecked. Measured with Ti alone, in other stacks: about +0.25 V for 1 nm of its oxide (Maeng et al., Applied Physics Letters 96, 082905, 2010). Measured with Y alone, in other stacks: −0.14 V for 0.1 nm of its oxide, and −0.22 V for 0.7 nm (Zheng et al., IEEE Transactions on Electron Devices, 2022).", "limits": "There is no silicon channel, gate metal or fixed charge, and the layer was put at the interface by hand. The potentials have no explicit long-range electrostatics. PET-MAD's energies favour large dipoles more than r²SCAN's do, so it probably exaggerates differences between layers. The slab's free faces can set its gap. The melt's height is fixed by an assumed volume for each oxide, which the added thickness mostly repeats.", "note": "This is one small glass. Its step scatters from glass to glass by 0.6 to 1.2 V, depending on the layer, so only the mean of many is a prediction. A state's shares are as the DFT code divides it among the atoms, and another division would give other shares.", "zero_of_the_shifts": "The blank only adds HfO₂ to HfO₂, which should shift nothing, yet its vacuum step lies 0.26 ± 0.05 V from that of the stack with no layer, for an unknown cause. So the zero of these shifts is unsure by about that much, and those from the blank were mostly more negative than the measured ones. This layer's mean shift is negative from the blank and positive from the stack with no layer, so the calculation doesn't show which way it moves a threshold.", "threshold_shift_of_all_cells_V": {"mean": -0.217, "standard_error": 0.07, "cells": 128, "mean_from_the_stack_with_no_layer": 0.047}, "r2SCAN": {"vacuum_step_hafnia_less_silica_eV": -1.196, "slab_gap_eV": 3.402, "highest_filled_state_shares": {"O": 0.95, "Si": 0.02, "Hf": 0.01, "Ti": 0.0, "Y": 0.02}, "lowest_empty_state_shares": {"O": 0.24, "Si": 0.01, "Hf": 0.02, "Ti": 0.71, "Y": 0.02}, "threshold_shift_V": -0.221, "largest_force_left_eV_per_angstrom": 0.101, "dopants": {"Ti": {"effective_coordination_number": 4.21, "oxygen_bond_angstrom": 1.857, "share_of_its_oxygens_on_Si": 0.56, "share_of_its_oxygens_on_Hf": 0.22}, "Y": {"effective_coordination_number": 5.34, "oxygen_bond_angstrom": 2.276, "share_of_its_oxygens_on_Si": 0.64, "share_of_its_oxygens_on_Hf": 0.43}}, "Si_O_Si_bridges": 37, "oxygens_on_one_Si": 22, "O_O_bonds": 0}, "structure_from_the_learned_potentials": {"cell_angstrom": [10.5, 10.5, 29.0], "elements": "O O O O O O Si O O O O O Si Si O O Si O O Si O O Si Si O O O Si O Si Si O O O O O Si O O O Si O O Si Si Si O Si Si Si Si Si O O Si Si O O O O O Si O O Si O O O O O O O Hf O Hf Hf O Hf Hf Hf O Hf O O O O O O O Hf Hf O Hf Hf O O O O Hf O O O Hf O O O O Hf O O O O O Hf O O O Hf Hf Hf O Hf O O O Hf Hf O O O O O O O O O O Hf Hf O O O Hf O O O Ti O O O Y O O O O Y Y O Ti O Y O Y O Y", "tags": "110111010000111101000011111101010110011010100010111110011111100110000001211121212222122121212111212211212112111221112111122221221122122221211122111111111111111111111", "positions_angstrom": [[10.023, 3.428, 10.435], [2.62, 7.982, 11.575], [5.738, 10.232, 6.182], [1.875, 10.004, 13.848], [1.832, 6.176, 13.791], [4.003, 0.835, 10.837], [6.43, 6.566, 7.411], [8.15, 9.919, 11.092], [1.25, 0.537, 7.295], [0.655, 1.933, 5.175], [3.642, 8.702, 6.621], [6.142, 5.999, 8.932], [5.507, 6.535, 14.831], [5.259, 7.013, 9.893], [10.078, 1.221, 8.906], [7.992, 2.838, 12.07], [0.728, 7.141, 7.812], [2.203, 1.85, 9.382], [9.621, 7.134, 5.265], [8.644, 1.46, 8.15], [10.139, 5.967, 7.569], [3.02, 0.403, 5.502], [8.18, 6.658, 13.316], [9.576, 10.089, 11.885], [4.464, 3.227, 12.133], [9.834, 1.176, 11.551], [6.151, 9.401, 12.761], [0.6, 6.394, 14.754], [0.461, 9.756, 5.07], [3.691, 1.827, 12.135], [0.999, 1.764, 8.332], [4.944, 6.344, 11.272], [2.16, 6.698, 7.159], [7.994, 7.642, 12.068], [6.975, 9.595, 18.237], [4.944, 6.432, 6.696], [1.363, 0.512, 5.679], [7.921, 2.163, 9.46], [0.717, 7.824, 15.561], [7.773, 0.113, 7.924], [3.198, 0.515, 9.444], [8.379, 9.39, 5.753], [8.226, 3.616, 14.602], [7.14, 9.61, 6.81], [4.124, 10.233, 6.56], [3.674, 7.267, 7.331], [4.503, 7.678, 14.308], [10.28, 2.947, 6.16], [7.016, 8.831, 11.514], [6.599, 1.612, 16.089], [1.543, 8.518, 10.501], [8.899, 2.306, 10.768], [0.534, 5.175, 15.853], [0.056, 8.493, 7.216], [9.87, 8.713, 5.763], [3.956, 2.922, 16.702], [0.257, 9.183, 11.274], [0.988, 7.452, 9.395], [7.88, 5.202, 12.682], [2.084, 2.054, 12.452], [10.353, 3.92, 13.086], [9.252, 5.818, 6.213], [8.962, 2.128, 6.698], [6.088, 8.408, 10.255], [8.756, 3.901, 13.116], [9.746, 4.379, 5.569], [3.961, 7.389, 8.926], [6.796, 8.162, 7.474], [7.65, 5.815, 6.618], [4.055, 0.388, 8.053], [0.745, 3.134, 7.475], [2.28, 9.728, 9.663], [5.234, 6.655, 22.4], [8.898, 1.609, 20.145], [5.275, 0.24, 18.645], [8.659, 5.56, 18.733], [5.234, 2.771, 23.873], [7.04, 8.285, 19.793], [3.484, 4.067, 23.503], [1.746, 0.491, 18.22], [1.734, 2.772, 23.876], [6.985, 9.318, 23.501], [10.484, 0.288, 22.115], [6.984, 2.818, 21.919], [5.71, 0.33, 16.533], [5.237, 8.023, 23.871], [5.234, 10.464, 23.925], [3.693, 1.832, 17.971], [3.482, 2.816, 21.918], [0.242, 9.688, 15.219], [3.484, 9.318, 23.501], [8.72, 6.886, 20.335], [6.982, 4.067, 23.503], [10.436, 2.971, 19.695], [5.304, 9.344, 20.102], [1.774, 1.611, 20.105], [3.484, 0.29, 22.111], [6.829, 1.277, 14.499], [8.732, 6.654, 22.401], [10.488, 8.068, 21.915], [3.315, 9.77, 18.679], [0.358, 1.581, 14.714], [10.484, 9.315, 23.502], [0.002, 1.697, 18.005], [3.485, 5.54, 22.114], [1.754, 4.164, 19.592], [8.764, 9.417, 19.897], [1.734, 6.654, 22.399], [5.018, 1.622, 20.277], [1.983, 4.579, 11.203], [9.366, 9.794, 13.514], [8.735, 8.023, 23.872], [8.734, 10.464, 23.93], [6.927, 3.097, 19.83], [5.51, 2.891, 16.094], [0.412, 9.645, 18.608], [10.485, 2.815, 21.921], [8.657, 0.346, 18.331], [10.384, 8.138, 19.8], [3.452, 3.059, 19.801], [10.073, 4.205, 18.042], [5.235, 1.404, 22.401], [3.485, 8.067, 21.916], [1.734, 5.213, 23.926], [5.234, 5.214, 23.928], [5.337, 5.712, 18.294], [1.734, 1.404, 22.403], [8.736, 2.773, 23.876], [3.702, 4.276, 17.556], [5.114, 4.183, 19.834], [8.73, 5.213, 23.929], [6.983, 5.54, 22.113], [1.736, 7.301, 20.243], [6.988, 8.068, 21.916], [1.734, 8.022, 23.87], [6.987, 0.292, 22.113], [1.735, 10.463, 23.928], [3.614, 8.078, 19.797], [10.483, 4.068, 23.505], [8.092, 1.853, 16.682], [5.271, 6.843, 20.204], [10.274, 6.818, 18.311], [8.736, 1.405, 22.404], [10.482, 5.54, 22.115], [5.183, 5.172, 14.003], [4.06, 0.957, 13.46], [2.089, 1.241, 14.467], [3.521, 6.782, 18.289], [5.48, 6.22, 16.38], [9.05, 9.906, 16.306], [7.336, 9.661, 14.725], [8.721, 4.167, 20.193], [7.083, 7.13, 14.468], [9.636, 6.601, 13.975], [2.931, 2.629, 15.516], [3.808, 9.189, 12.995], [3.412, 5.615, 12.501], [6.883, 1.51, 18.684], [0.907, 3.37, 11.653], [7.091, 6.873, 18.363], [9.872, 3.093, 16.046], [7.041, 4.367, 18.223], [1.584, 5.622, 17.867], [1.766, 0.197, 16.256], [6.032, 3.204, 13.641]]}, "structure_after_r2SCAN": {"cell_angstrom": [10.5, 10.5, 29.0], "elements": "O O O O O O Si O O O O O Si Si O O Si O O Si O O Si Si O O O Si O Si Si O O O O O Si O O O Si O O Si Si Si O Si Si Si Si Si O O Si Si O O O O O Si O O Si O O O O O O O Hf O Hf Hf O Hf Hf Hf O Hf O O O O O O O Hf Hf O Hf Hf O O O O Hf O O O Hf O O O O Hf O O O O O Hf O O O Hf Hf Hf O Hf O O O Hf Hf O O O O O O O O O O Hf Hf O O O Hf O O O Ti O O O Y O O O O Y Y O Ti O Y O Y O Y", "tags": "110111010000111101000011111101010110011010100010111110011111100110000001211121212222122121212111212211212112111221112111122221221122122221211122111111111111111111111", "positions_angstrom": [[10.141, 3.42, 10.274], [2.541, 8.053, 11.514], [5.738, 10.232, 6.182], [1.704, 10.073, 13.675], [1.508, 6.293, 13.594], [3.869, 0.633, 10.877], [6.43, 6.566, 7.411], [8.052, 9.973, 11.017], [1.25, 0.537, 7.295], [0.655, 1.933, 5.175], [3.642, 8.702, 6.621], [6.142, 5.999, 8.932], [5.263, 6.574, 14.69], [5.255, 7.014, 9.879], [10.08, 1.192, 8.895], [8.065, 3.009, 11.922], [0.728, 7.141, 7.812], [2.223, 1.832, 9.36], [9.621, 7.134, 5.265], [8.644, 1.46, 8.15], [10.139, 5.967, 7.569], [3.02, 0.403, 5.502], [7.963, 6.738, 13.292], [9.479, 10.131, 11.803], [4.596, 3.055, 11.856], [9.774, 1.203, 11.504], [6.04, 9.475, 12.698], [0.394, 6.466, 14.689], [0.461, 9.756, 5.07], [3.658, 1.806, 12.054], [0.999, 1.764, 8.332], [4.954, 6.351, 11.26], [2.16, 6.698, 7.159], [7.872, 7.707, 12.028], [6.793, 9.592, 17.992], [4.944, 6.432, 6.696], [1.363, 0.512, 5.679], [7.942, 2.233, 9.41], [0.595, 7.886, 15.492], [7.773, 0.113, 7.924], [3.146, 0.453, 9.41], [8.379, 9.39, 5.753], [8.275, 3.709, 14.475], [7.14, 9.61, 6.81], [4.124, 10.233, 6.56], [3.674, 7.267, 7.331], [4.217, 7.659, 14.109], [10.28, 2.947, 6.16], [6.916, 8.902, 11.457], [6.45, 1.753, 15.845], [1.437, 8.544, 10.442], [8.965, 2.376, 10.682], [0.419, 5.225, 15.75], [0.056, 8.493, 7.216], [9.87, 8.713, 5.763], [3.788, 2.97, 16.53], [0.145, 9.199, 11.193], [0.929, 7.408, 9.402], [7.698, 5.27, 12.655], [2.074, 2.198, 12.311], [10.343, 4.186, 12.868], [9.252, 5.818, 6.213], [8.962, 2.128, 6.698], [6.014, 8.451, 10.199], [8.77, 4.059, 13.0], [9.746, 4.379, 5.569], [3.961, 7.389, 8.926], [6.796, 8.162, 7.474], [7.65, 5.815, 6.618], [4.055, 0.388, 8.053], [0.745, 3.134, 7.475], [2.164, 9.7, 9.536], [5.069, 6.649, 22.19], [8.681, 1.63, 19.953], [5.12, 0.235, 18.412], [8.498, 5.552, 18.539], [5.069, 2.765, 23.663], [6.895, 8.295, 19.569], [3.319, 4.061, 23.293], [1.633, 0.496, 18.054], [1.569, 2.766, 23.665], [6.82, 9.312, 23.29], [10.319, 0.282, 21.904], [6.819, 2.812, 21.708], [5.657, 0.384, 16.245], [5.072, 8.018, 23.661], [5.069, 10.458, 23.715], [3.568, 1.83, 17.754], [3.317, 2.811, 21.708], [0.123, 9.724, 15.067], [3.319, 9.312, 23.29], [8.539, 6.889, 20.13], [6.817, 4.061, 23.293], [10.284, 2.953, 19.52], [5.165, 9.355, 19.889], [1.633, 1.591, 19.911], [3.319, 0.284, 21.901], [6.703, 1.47, 14.249], [8.567, 6.648, 22.191], [10.323, 8.062, 21.704], [3.225, 9.772, 18.418], [0.208, 1.662, 14.479], [10.32, 9.309, 23.292], [-0.175, 1.632, 17.859], [3.32, 5.534, 21.904], [1.594, 4.13, 19.438], [8.649, 9.42, 19.576], [1.569, 6.648, 22.188], [4.864, 1.606, 20.06], [2.068, 4.75, 11.039], [9.245, 9.828, 13.418], [8.57, 8.017, 23.662], [8.569, 10.458, 23.72], [6.785, 3.091, 19.635], [5.332, 2.974, 15.93], [0.509, 9.524, 18.479], [10.32, 2.809, 21.711], [8.438, 0.404, 18.098], [10.245, 8.11, 19.594], [3.324, 3.061, 19.602], [9.937, 4.181, 17.894], [5.07, 1.398, 22.19], [3.32, 8.061, 21.706], [1.569, 5.207, 23.716], [5.069, 5.208, 23.717], [5.181, 5.718, 18.142], [1.569, 1.398, 22.192], [8.57, 2.767, 23.665], [3.541, 4.277, 17.458], [4.975, 4.187, 19.686], [8.566, 5.207, 23.719], [6.818, 5.534, 21.903], [1.586, 7.216, 20.033], [6.823, 8.062, 21.705], [1.569, 8.016, 23.66], [6.822, 0.286, 21.902], [1.57, 10.457, 23.718], [3.45, 8.101, 19.587], [10.318, 4.062, 23.294], [7.945, 1.929, 16.459], [5.108, 6.86, 20.0], [10.094, 6.801, 18.111], [8.571, 1.399, 22.194], [10.317, 5.534, 21.905], [4.964, 5.213, 13.858], [3.892, 1.005, 13.449], [1.939, 1.311, 14.321], [3.371, 6.804, 18.106], [5.225, 6.255, 16.231], [8.94, 9.981, 16.174], [7.187, 9.823, 14.643], [8.564, 4.175, 20.01], [6.813, 7.212, 14.372], [9.369, 6.685, 14.044], [2.706, 2.737, 15.387], [3.696, 9.328, 12.888], [3.229, 5.963, 12.442], [6.707, 1.535, 18.439], [0.976, 3.568, 11.525], [6.931, 6.874, 18.154], [9.809, 3.105, 15.914], [6.877, 4.364, 18.034], [1.447, 5.645, 17.765], [1.608, 0.276, 16.072], [6.06, 3.43, 13.32]]}, "run_times": ["melt and quench of 2 cells with the learned potential PET-MAD, 64 runs (165 atoms): 2,120 to 9,281 s each on 4 vCPUs (AMD EPYC, Intel Xeon).", "r²SCAN relaxation, 128 runs (165 atoms): 113 to 1,138 s each on 16 vCPUs (AMD EPYC, Intel Xeon).", "HSE06 single point, 4 runs (165 atoms): 720 to 931 s each on 16 vCPUs (Intel Xeon)."]}